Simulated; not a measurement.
{"formula": "CuBF4", "space_group": "P2_1/c", "property": "orbital make-up of the electronic states", "method": {"name": "r²SCAN, with Löwdin's projections of the states", "program": "our DFT code", "known_error": "In our tests on 61 crystals, our DFT code and VASP agreed within 0.05 eV on a centre and 1 point on a share nine times in ten, but another choice of orbitals often changes a share by 10 to 60% of itself, and typically moves a centre by 0.1 eV, or by 0.3 for an early metal's d and 0.7 for a metal's p."}, "notes": ["Our DFT code projects the states on free atoms' orbitals, made orthogonal by Löwdin's method, and our own script averages over energy, so counts and shares are approximate.", "A shell's centre is the mean energy of the middle 80% of its filled states, over all its element's atoms, and its marks are the means around their 10% and 90% points. Its count includes its share of the bonds, so a formally empty shell has one too.", "What a shell has below the lowest energy that is counted, as in the 2s bands of N, O and F, is left out, so its count can be short.", "Energies are from the valence-band top, and states are counted down to −12 eV. A shell may have gaps between its marks, so its centre is a mean and needn't be a level. Weight in a distant band can pull a mark far out, and the centre too.", "The shares of the highest filled and the lowest empty state are means over any states that are degenerate with them. Those within 0.3 eV can differ, since a flatter band nearby can outweigh that state.", "The remaining notes are on the crystal's structure and ground state.", "r²SCAN puts Cu's and Ag's filled d levels too high, so such a compound's gap is typically 1 to 2 eV too narrow, and can close."], "caution": "Some of these results are doubtful; see the notes after them.", "values": {"filled_shells": {"Cu 3d": {"electrons_per_atom": 9.8, "centre_eV": -0.84, "lower_mark_eV": -1.7, "upper_mark_eV": -0.3}, "B 2p": {"electrons_per_atom": 0.8, "centre_eV": -9.0, "lower_mark_eV": -9.4, "upper_mark_eV": -7.4}, "F 2p": {"electrons_per_atom": 5.5, "centre_eV": -6.77, "lower_mark_eV": -9.7, "upper_mark_eV": -5.0}}, "shares_within_0.3_eV_of_the_valence_band_top_percent": {"Cu 3d": 90, "F 2p": 6, "the rest": 3}, "shares_within_0.3_eV_of_the_conduction_band_bottom_percent": {"Cu 3d": 20, "F 2p": 7, "B 2p": 2, "the rest": 72}, "shares_of_the_highest_filled_state_percent": {"Cu 3d": 89, "F 2p": 8, "the rest": 3}, "shares_of_the_lowest_empty_state_percent": {"Cu 3d": 22, "F 2p": 5, "B 2p": 1, "the rest": 72}}, "structure": {"cell": {"a": 4.737, "b": 9.16, "c": 7.299, "beta": 115.96}, "sites": [["Cu", "4e", 0.0208, 0.0301, 0.1761], ["B", "4e", 0.3198, 0.1755, 0.6499], ["F", "4e", 0.0534, 0.1483, 0.4729], ["F", "4e", 0.3044, 0.0986, 0.8166], ["F", "4e", 0.3365, 0.1727, 0.1971], ["F", "4e", 0.4085, 0.6364, 0.8626]], "relaxed_in": "r²SCAN", "starting_structure": "a calculated one from the Alexandria database"}, "ground_state": {"method": "r²SCAN", "program": "our DFT code", "energy_above_hull_meV_per_atom": 70, "magnetic_order": "none"}, "notes_on_the_results": {"notes": ["The rest of the states lies in shells that aren't named, such as most elements' outer s, or in no orbital, as between the atoms. At the conduction-band bottom it is so large that the named shells are a poor description. Most metals' empty p shells aren't projected on, so their neighbours' counts and shares take in part of that weight."]}, "run_times": {"this_property": ["Our DFT code, r²SCAN single point with density of states (24 atoms, 72 k-points, 648-point k-mesh for the density of states): 40 s on 16 vCPUs (AMD EPYC)."]}}